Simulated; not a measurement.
{"formula": "CaFeV(P2O7)2", "space_group": "P1", "property": "surface energy and band edges", "of": {"face": "(0 1 0)", "terminations": ["O, with O at 1.06 Å beneath it as cut", "O, with O at 1.13 Å beneath it as cut"]}, "method": {"name": "r²SCAN+U (U = 2.5 eV on Fe and 1 eV on V) on a slab", "program": "dft"}, "notes": ["The cut isn't flat, but goes round some atoms.", "The cut breaks 5.2 Ca–O (2.41 to 2.61 Å), 2.6 Fe–O (2.02 Å) and 2.6 V–O (2.00 Å) bonds per nm², for the two new faces together.", "The slab's two sides differ, so its energy and stress are their means, and any pair of numbers is in the order of the terminations.", "With a U, the d or f electrons at a face may have several states, and no other was sought.", "The slab is bare and stoichiometric. A learned potential (PET-OMat) chose its cut.", "The remaining notes are on the crystal's structure and ground state.", "In our tests on oxides, the gap in r²SCAN with a U missed measured ones by 0.5 eV on average, and was about as often too wide as too narrow.", "r²SCAN+U can choose the wrong magnetic order, or give one to a crystal that really has none."], "caution": "Some of these results are doubtful; see the notes after them.", "values": {"mean_surface_energy_J_per_m2": null, "ionisation_energy_eV": null, "electron_affinity_eV": null}, "structure": {"cell": {"a": 4.842, "b": 7.149, "c": 7.947, "alpha": 89.17, "beta": 88.82, "gamma": 73.11}, "sites": [["Ca", "1a", -0.0103, -0.0062, 0.0139], ["Fe", "1a", 0.012, 0.0052, 0.5646], ["V", "1a", 0.5688, 0.4749, 0.0732], ["P", "1a", 0.025, 0.6168, 0.8318], ["P", "1a", 0.1817, 0.2548, 0.2743], ["P", "1a", 0.4067, 0.2294, 0.7636], ["P", "1a", 0.5721, 0.8573, 0.3305], ["O", "1a", 0.0679, 0.2372, 0.4486], ["O", "1a", 0.1903, 0.6453, 0.9895], ["O", "1a", 0.1914, 0.1093, 0.7774], ["O", "1a", 0.235, 0.4529, 0.7198], ["O", "1a", 0.3642, 0.0345, 0.2143], ["O", "1a", 0.3749, 0.3855, 0.2626], ["O", "1a", 0.4009, 0.8448, 0.4887], ["O", "1a", 0.5454, 0.231, 0.9355], ["O", "1a", 0.6236, 0.1678, 0.6238], ["O", "1a", 0.6334, 0.6902, 0.2104], ["O", "1a", 0.7598, 0.5554, 0.8751], ["O", "1a", 0.8453, 0.9192, 0.3553], ["O", "1a", 0.9497, 0.293, 0.1392], ["O", "1a", 0.9527, 0.8107, 0.738]], "relaxed_in": "r²SCAN+U (U = 2.5 eV on Fe and 1 eV on V)", "starting_structure": "a calculated one from the Alexandria database", "slab": {"atoms": 63, "thickness_A": 20.5, "surface_cell": {"a": 4.84, "b": 7.95, "gamma": 91.2}}}, "ground_state": {"method": "r²SCAN+U", "program": "dft", "energy_above_hull_meV_per_atom": 18, "magnetic_order": "ferrimagnetic", "kind_of_order_is_decided_in_this_method": false}, "notes_on_the_results": {"notes": ["Those differ slightly, which adds to the error of any difference between the runs, and can by itself fail a check.", "As cut, the slab has an electric field inside, from a polar cut or from charge that passes between its sides, and it wasn't relaxed. Another termination of this face needn't have one. Such a field tilts a slab's levels, and makes its energy depend on its thickness. So its figures are unreliable, and none is given as a value.", "The remaining notes are on the crystal's structure and ground state.", "The magnetic order is undecided, since the lowest states are too close to rank with confidence."], "on_the_method": {"known_error": "None applies, since it gives no value."}}, "run_times": {"this_property": ["The learned potential PET-OMat, first guess at the structure, which DFT may not use (21 atoms): 17 s on 4 vCPUs (AMD EPYC).", "The learned potential PET-OMat, screening and relaxations of candidate slabs, 5 runs (at most 96 atoms): from 1.9 min (1 face) to 11 min (14 faces) on 16 vCPUs, summing to 24 min.", "r²SCAN+U single point, 2 runs (spin-polarised, cell with vacuum): 7.0 min (63 atoms, 10 k-points) and 40 min (126 atoms, 9 k-points) on 16 vCPUs (AMD EPYC).", "r²SCAN+U single point, 2 runs (84 atoms, spin-polarised, cell with vacuum): 52 min (10 k-points) and 2.2 h (72 k-points) on 32 vCPUs (Intel Xeon).", "r²SCAN+U single point, 18 runs (spin-polarised): from 16 s (21 atoms, 50 k-points) to 35 min (63 atoms, 84 k-points, cell with vacuum) on 16 vCPUs, summing to 2.6 h.", "r²SCAN+U single point (126 atoms, 48 k-points, spin-polarised, cell with vacuum): 25 min on 32 vCPUs (AMD EPYC).", "r²SCAN+U single point, with its SCF unconverged, 2 runs (spin-polarised, cell with vacuum): 21 min (84 atoms, 10 k-points) and 48 min (126 atoms, 9 k-points) on 16 vCPUs (AMD EPYC).", "r²SCAN+U single point, with its SCF unconverged (84 atoms, 72 k-points, spin-polarised, cell with vacuum): 1.9 h on 32 vCPUs (Intel Xeon).", "r²SCAN+U single point, out of memory, 2 runs (spin-polarised, cell with vacuum): 8 s (126 atoms, 9 k-points) and 21 s (84 atoms, 72 k-points) on 32 vCPUs.", "r²SCAN+U relaxation in a fixed cell, 8 runs (spin-polarised): from 29 s (21 atoms, 54 k-points, 6 steps) to 33 min (105 atoms, 30 k-points, cell with vacuum, 10 steps) on 16 vCPUs, summing to 66 min.", "r²SCAN+U single point with band energies, 2 runs (spin-polarised): 16 s (21 atoms, 32 k-points, bands at 1 k-point) and 30 min (105 atoms, 56 k-points, bands at 20 k-points, cell with vacuum) on 16 vCPUs.", "HSE06 single point with band energies (21 atoms, 32 k-points, bands at 4 k-points, spin-polarised): 1.8 min on 16 vCPUs (AMD EPYC).", "Together these used 279 vCPU-hours.", "These runs were for 5 cuts of its faces together."]}}